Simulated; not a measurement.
{"formula": "MnCrTi3(PO4)6", "space_group": "P1", "property": "effective masses", "method": {"name": "r²SCAN+U without spin–orbit coupling or phonons, as the bare bands' conductivity masses, averaged over each edge's carriers at 300 K", "program": "The DFT code and BoltzTraP2 26.3.1"}, "notes": ["A carrier's mass is the harmonic mean over directions.", "The distance to the next band is the least at one k-point, among the states within 0.1 eV of the edge.", "A density-of-states mass is that of one band with both spins which would hold as many carriers.", "The moments are held in their order, which a real crystal may have lost at 300 K. Another order, even of nearly the same energy, can halve or double a heavy mass.", "These masses can depend strongly on the U, and with the same U two codes differed by a quarter in one of our tests. Real carriers in such a crystal may hop as small polarons, which are left out.", "Coordinates of k are in the reciprocal axes of the conventional cell.", "The remaining notes are on the crystal's structure and ground state.", "In our tests on oxides, the gap in r²SCAN with a U missed measured ones by 0.5 eV on average, and was about as often too wide as too narrow.", "r²SCAN+U can choose the wrong magnetic order, or give one to a crystal that really has none.", "With a U, an order of the d orbitals can distort a crystal far more than it really does."], "caution": "Some of these results are doubtful; see the notes after them.", "structure": {"cell": {"a": 8.53, "b": 8.531, "c": 8.533, "alpha": 119.95, "beta": 119.75, "gamma": 90.11}, "sites": [["Mn", "1a", 0, 0, 0], ["Cr", "1a", 0.8544, 0.1483, 0.7139], ["Ti", "1a", 0.1438, 0.853, 0.2916], ["Ti", "1a", 0.3638, 0.6351, 0.7332], ["Ti", "1a", 0.6305, 0.3646, 0.268], ["P", "1a", 0.0267, 0.2459, 0.4914], ["P", "1a", 0.2434, 0.4548, 0.2144], ["P", "1a", 0.4588, 0.9712, 0.2146], ["P", "1a", 0.5425, 0.0317, 0.7881], ["P", "1a", 0.75, 0.5393, 0.784], ["P", "1a", 0.9661, 0.7567, 0.5133], ["O", "1a", 0.0033, 0.8191, 0.3908], ["O", "1a", 0.058, 0.0842, 0.326], ["O", "1a", 0.081, 0.2593, 0.0219], ["O", "1a", 0.1386, 0.719, 0.6495], ["O", "1a", 0.1792, 0.6158, 0.1932], ["O", "1a", 0.2091, 0.4195, 0.6659], ["O", "1a", 0.2617, 0.9391, 0.1808], ["O", "1a", 0.2863, 0.4893, 0.426], ["O", "1a", 0.3801, 0.9893, 0.5656], ["O", "1a", 0.4147, 0.4508, 0.2009], ["O", "1a", 0.4479, 0.7855, 0.0321], ["O", "1a", 0.4848, 0.1367, 0.1975], ["O", "1a", 0.514, 0.8621, 0.7974], ["O", "1a", 0.5518, 0.2167, 0.9673], ["O", "1a", 0.5798, 0.5462, 0.7995], ["O", "1a", 0.6195, 0.0121, 0.4346], ["O", "1a", 0.7056, 0.5034, 0.5718], ["O", "1a", 0.7381, 0.0652, 0.8185], ["O", "1a", 0.7846, 0.5834, 0.3391], ["O", "1a", 0.8175, 0.3818, 0.8131], ["O", "1a", 0.856, 0.2849, 0.3561], ["O", "1a", 0.9132, 0.7353, 0.9745], ["O", "1a", 0.9349, 0.92, 0.6782], ["O", "1a", 0.9963, 0.1873, 0.6216]], "relaxed_in": "r²SCAN+U (U = 1.7 eV on Mn, 1 eV on Cr and 1.4 eV on Ti)", "starting_structure": "a calculated one from the Materials Project"}, "values": {"electron_mass_mₑ": 14, "electron_masses_by_direction_mₑ": {"at 12° from c": 7.1, "at 7° from [1−10]": 18, "at 10° from [111]": 43}, "electron_density_of_states_mass_mₑ": 5.0, "effective_density_of_conduction_states_at_300_K_per_cm3": 2.8e+20, "conduction_bottom_at": "Γ", "distance_to_the_next_conduction_band_of_its_spin_eV": 2.33, "distance_to_the_conduction_bottom_of_the_other_spin_eV": 2.0, "hole_mass_mₑ": 11, "hole_masses_by_direction_mₑ": {"at 18° from b": 6.0, "at 15° from [111]": 13, "at 13° from [1−1−1]": 39}, "hole_density_of_states_mass_mₑ": 8.1, "effective_density_of_valence_states_at_300_K_per_cm3": 5.8e+20, "valence_top_at": "zone-boundary point k = (0.5, 0, 0)", "distance_to_the_next_valence_band_of_its_spin_eV": 0.01, "distance_to_the_valence_top_of_the_other_spin_eV": 0.16}, "ground_state": {"method": "r²SCAN+U", "program": "dft", "energy_above_hull_meV_per_atom": 22, "magnetic_order": "ferromagnetic", "kind_of_order_is_decided_in_this_method": false}, "notes_on_the_results": {"notes": ["The gap of these bands, 0.52 eV, is well under HSE06's, 1.66, but HSE06 can overstate the gaps of such compounds, so either may be the nearer.", "The real crystal may be a metal, without these band edges.", "The remaining notes are on the crystal's structure and ground state.", "The crystal's relaxation began in space group R3 with 35 atoms in the primitive cell, and didn't keep that symmetry.", "The magnetic order is undecided, since the lowest states are too close to rank with confidence."], "on_the_method": {"known_error": "We have no test on magnets or on bands as narrow as its electrons' and holes', whose masses depend strongly on the functional and the U, and whose real carriers often hop as small polarons."}}, "run_times": {"this_property": ["r²SCAN+U single point with band energies, 5 runs (35 atoms, 160 k-points, spin-polarised): from 3.2 min (bands at 63 k-points) to 6.2 min (bands at 274 k-points) on 16 vCPUs (AMD EPYC), summing to 26 min.", "BoltzTraP2, band interpolation and Boltzmann transport (35 atoms, 12 bands, 599 irreducible k-points): 6 s on 4 vCPUs (Intel Xeon).", "Together these used 7.0 vCPU-hours."]}}